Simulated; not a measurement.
{"formula": "Sc6PtZn3", "space_group": "P2_1/m", "property": "orbital make-up of the electronic states", "method": {"name": "r²SCAN, with Löwdin's projections of the states", "program": "our DFT code", "known_error": "In our tests on 61 crystals, our DFT code and VASP agreed within 0.05 eV on a centre and 1 point on a share nine times in ten, but another choice of orbitals often changes a share by 10 to 60% of itself, and typically moves a centre by 0.1 eV, or by 0.3 for an early metal's d and 0.7 for a metal's p."}, "notes": ["Our DFT code projects the states on free atoms' orbitals, made orthogonal by Löwdin's method, and our own script averages over energy, so counts and shares are approximate.", "A shell's centre is the mean energy of the middle 80% of its filled states, over all its element's atoms, and its marks are the means around their 10% and 90% points. Its count includes its share of the bonds, so a formally empty shell has one too.", "In our tests against measurement (in arXiv:1505.05245 and arXiv:2007.11150), r²SCAN put the d states of Zn and Cd 1.6 to 3.2 eV too high.", "Energies are from the Fermi level, and states are counted down to −12 eV, or −17 for Sc 3d and Zn 3d. A shell may have gaps between its marks, so its centre is a mean and needn't be a level. Weight in a distant band can pull a mark far out, and the centre too.", "Densities of states are of both spins, and are converged to about 5%, except beside narrow peaks and in dips. Those at the Fermi level are averaged over about 0.1 eV, so beside a steep edge they take in its tail.", "The rest of the states lies in shells that aren't named, such as most elements' outer s, or in no orbital, as between the atoms. Most metals' empty p shells aren't projected on, so their neighbours' counts and shares take in part of that weight.", "The d shell of Sc is wide enough to take in part of the neighbours' states, so its weight in the filled states and at the Fermi level can be too high.", "These states are calculated without spin–orbit coupling, which would split Pt 5d."], "caution": "The crystal's structure or ground state is in some doubt; see the notes after the results.", "values": {"filled_shells": {"Sc 3d": {"electrons_per_atom": 2.0, "centre_eV": -1.59, "lower_mark_eV": -4.4, "upper_mark_eV": -0.3}, "Pt 5d": {"electrons_per_atom": 9.0, "centre_eV": -4.02, "lower_mark_eV": -4.7, "upper_mark_eV": -3.2}, "Zn 3d": {"electrons_per_atom": 9.9, "centre_eV": -7.19, "lower_mark_eV": -7.5, "upper_mark_eV": -6.9}}, "states_at_the_fermi_level_per_eV_per_atom": 0.66, "mean_states_per_eV_per_atom_in_ranges_from_the_fermi_level": {"−1.5 to 0 eV": 0.72, "−0.3 to 0 eV": 0.61, "0 to 0.3 eV": 0.84, "0 to 1.5 eV": 1.03}, "shares_at_the_fermi_level_percent": {"Sc 3d": 80, "Pt 5d": 3, "Zn 3d": 1, "the rest": 17}, "states_at_the_fermi_level_per_eV_per_atom_of_its_element": {"Sc 3d": 0.87, "Pt 5d": 0.19, "Zn 3d": 0.019}}, "structure": {"cell": {"a": 8.303, "b": 4.735, "c": 10.372, "beta": 107.96}, "sites": [["Sc", "2e", 0.0331, 0.25, 0.4101], ["Sc", "2e", 0.256, 0.25, -0.0003], ["Sc", "2e", 0.3715, 0.25, 0.3399], ["Sc", "2e", 0.387, 0.25, 0.6295], ["Sc", "2e", 0.6606, 0.25, 0.1817], ["Sc", "2e", 0.8401, 0.25, 0.8313], ["Pt", "2e", 0.5475, 0.25, 0.9004], ["Zn", "2e", 0.0994, 0.25, 0.7157], ["Zn", "2e", 0.7274, 0.25, 0.5272], ["Zn", "2e", 0.9812, 0.25, 0.1267]], "relaxed_in": "r²SCAN", "starting_structure": "a calculated one from the Alexandria database"}, "ground_state": {"method": "r²SCAN", "program": "our DFT code", "energy_above_hull_meV_per_atom": 75, "magnetic_order": "ferromagnetic", "kind_of_order_is_decided_in_this_method": false}, "notes_on_the_results": {"notes": ["Within 1.5 eV of the Fermi level the density of states, per eV and atom and averaged over about 0.1 eV, is highest (1.30) at +0.50 eV. Within 1.5 eV of the Fermi level it is lowest (0.54) at −0.25 eV.", "The remaining notes are on the crystal's structure and ground state.", "The magnetic order is undecided, since the lowest states are too close to rank with confidence. DFT often gives a metal weak moments that the real one lacks, so this one's may not be real."]}, "run_times": {"this_property": ["Our DFT code, r²SCAN single point with density of states (20 atoms, 160 k-points, 882-point k-mesh for the density of states, spin-polarised): 5.9 min on 16 vCPUs (Intel Xeon)."]}}